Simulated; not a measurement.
{"formula": "LaCu2Al5", "space_group": "Immm", "property": "optical response and colour of a metal", "method": {"name": "r²SCAN", "program": "dft", "known_error": "In our tests on 21 metals, its reflectance near 633 nm missed the measured one by 4 percentage points in the median, but by 19 to 28 in copper, TiN and AuAl₂, and in an earlier test by 38 in VN."}, "notes": ["The spectrum is that of independent particles, without local fields or spin–orbit coupling. The free electrons' damping isn't calculated, but taken as 0.1 eV. The transitions between bands are smeared by 0.1 eV, and their lifetimes, which would smooth peaks and dips, are left out.", "A reflectance is a flat surface's at normal incidence, and the colour is that of its mirror reflection in daylight. They and ε are means over polarisations. The film is free-standing and has that mean ε, and the sunlight is AM1.5G. The sphere is far smaller than the wavelength, and a value for a range is a mean over photon energy.", "r²SCAN puts the filled d bands of Cu too high, so any transitions from them begin too low, in a true metal by some tenths of an eV. r²SCAN misplaces the f levels of La, so the transitions from or to them are unreliable.", "The lowest plasmon is taken as the first energy at which ε₁ rises through zero with an ε₂ under 2, or under 5 if that zero is sharp. The strongest peak of energy loss can lie far higher. Over 8 eV ε₁ often grazes zero, so the plasmon can be many eV wide, and another zero could have counted. Its energy hasn't been tested against measurement."], "structure": {"cell": {"a": 4.039, "b": 7.147, "c": 9.715}, "sites": [["La", "2a", 0, 0, 0], ["Cu", "4j", 0.5, 0, 0.2558], ["Al", "2d", 0.5, 0, 0.5], ["Al", "8l", 0, 0.1871, 0.3469]], "relaxed_in": "r²SCAN", "starting_structure": "a calculated one, made by putting other elements into a structure from the Materials Project or the Crystallography Open Database and relaxing it with the learned potential PET-OMat"}, "values": {"unscreened_plasma_energy_of_free_electrons_eV": 4.25, "least_unscreened_plasma_energy_over_polarisations_eV": 3.87, "polarisation_of_plasmon_and_onset": "along a", "lowest_plasmon_eV": 14.37, "interband_onset_eV": null, "reflectance_percent": {"450 nm": 62, "550 nm": 63, "633 nm": 61, "650 nm": 60}, "permittivity_at_633_nm": {"ε1": 2.0, "ε2": 34}, "interband_ε2": {"0.5 eV": 51, "0.75 eV": 43, "1 eV": 35, "1.25 eV": 35, "1.5 eV": 32, "2 eV": 34, "3 eV": 20, "5 eV": 6.6}, "colour_CIELAB": {"L*": 83, "a*": -2, "b*": 0, "C*": 2}, "sunlight_absorbed_by_an_opaque_piece_percent": 37, "daylight_through_a_10_nm_film_percent": 13, "width_of_hyperbolic_range_eV": 0.0, "absorption_of_a_small_sphere_in_water_um2_per_um3": {"400 to 700 nm": 9.9, "700 to 1350 nm": 4.0}, "mean_interband_ε2_from_800_to_2500_nm": 38}, "ground_state": {"method": "r²SCAN", "program": "dft", "energy_above_hull_meV_per_atom": 0, "magnetic_order": "none"}, "notes_on_the_results": {"notes": ["The free electrons' plasma energy is 4.25 eV (4.7 along a, 3.9 along b and 4.1 along c). The plasmon is given for light polarised along a, where the crystal conducts best. That polarisation's ε₁ first rises through zero at 1.21 eV, but with an ε₂ of 30 that is too damped to count as a plasmon. The lowest zero that is sharp, or has little loss, is the plasmon at 14.37 eV.", "For light polarised along a, the ε₂ of the transitions between bands is already over 1 at 0.3 eV, the lowest energy that is looked at, so no onset is given. A clear window, in which it stays under 1 just above the plasmon, is looked for only where the plasmon lies under 5 eV.", "At 633 nm, by axis, ε is 3.2 + 30i along a, 4.5 + 34i along b and −1.8 + 38i along c. Depending on the polarisation, it reflects 59% along a, 60% along b and 64% along c, a contrast of 6 points by the unrounded values.", "The absorption of a small sphere of it in water has no strong, clear peak between 0.5 and 5 eV, but rises to 74 μm² per μm³ by 5 eV. The sphere's plasmon needs ε₁ near −3.5 and a small ε₂.", "From 0.62 eV to 1.21 eV, ε₁ is negative for one polarisation and positive for another, and that is the widest of several such stretches. But to count as hyperbolic it has to be larger in size than ε₂ in both, and no such range is 0.05 eV wide. Within that stretch it comes nearest at 1.00 eV, where ε is −7.6 + 32i along a, 8.7 + 35i along b and 4.6 + 44i along c."]}, "run_times": {"this_property": ["r²SCAN single point with independent-particle optics (8 atoms, 432 k-points, 54 empty bands): 15 min on 4 vCPUs (AMD EPYC)."]}}